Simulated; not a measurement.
{"series": "Monolayers with Cr on the site of a cation", "what_changes": "the host", "about": "These values are gathered from the members' own records, and the series may have further members that aren't given here. A pair of members is compared in the methods that have both. The methods disagree on it if two put it in opposite orders, each by more than any stated margin, and it's otherwise too close to tell if one is within that margin. Signs are counted likewise. A percentage is null where the mean size is within the margin. Agreement between methods doesn't show that they're right.", "quantities": [{"quantity": "the neutral defect's formation energy, with every element from its own phase, in eV", "methods_and_checks": ["Plane-wave DFT, of single defects or pairs in free-standing monolayers, in cells of 72 to 252 sites at Γ, with no spin–orbit coupling. Each charge's lowest shape and spin was searched for, and charged cells are corrected to a lone defect. HSE06, r²SCAN+rVV10 and rev-vdW-DF2 are relaxed on their own lattices. The screened hybrid, whose exact exchange follows the sheet's screening, is a single point on HSE06's structure. X_Y is X on a site of Y, v a vacancy, ad an adatom and i an interstitial. The levels missed their lab check, by about 15% of the gap against 12 that were measured on substrates, and ordered those no better than chance. HSE06's type of doping was right in 24 of 26 cases. No formation energy was checked against a measurement."], "members": [{"member": "Cr_Mo in MoS₂", "note": "Its reservoir is a metal that HSE06 suits poorly.", "HSE06": 1.83, "r²SCAN+rVV10": 1.13, "rev-vdW-DF2": 0.77}, {"member": "Cr_W in WS₂", "note": "Its reservoir is a metal that HSE06 suits poorly.", "HSE06": 1.64, "r²SCAN+rVV10": 0.88, "rev-vdW-DF2": 0.56}, {"member": "Cr_W in WSe₂", "note": "Its reservoir is a metal that HSE06 suits poorly.", "HSE06": 1.17, "r²SCAN+rVV10": 0.6, "rev-vdW-DF2": 0.35}, {"member": "Cr_Mo in MoSe₂", "note": "Its reservoir is a metal that HSE06 suits poorly.", "HSE06": 1.5, "r²SCAN+rVV10": 1.0, "rev-vdW-DF2": 0.72}, {"member": "Cr_Mo in MoTe₂", "note": "Its reservoir is a metal that HSE06 suits poorly.", "HSE06": 0.95, "r²SCAN+rVV10": 0.68, "rev-vdW-DF2": 0.65}, {"member": "Cr_B in h-BN", "note": "Its reservoir is a metal that HSE06 suits poorly. The defect bends or strains the whole cell, so its energies depend on the cell's size, and a substrate would change them.", "HSE06": 4.58, "r²SCAN+rVV10": 4.63, "rev-vdW-DF2": 4.98}, {"member": "Cr_In in InSe", "note": "Its reservoir is a metal that HSE06 suits poorly.", "HSE06": 1.2, "r²SCAN+rVV10": 1.46, "rev-vdW-DF2": 1.74}, {"member": "Cr_Hf in HfS₂", "note": "Its reservoir is a metal that HSE06 suits poorly. A carrier spreads over the cell, so this value depends on the cell's size. In r²SCAN+rVV10 it moves by +0.15 eV from Γ to the zone's boundary.", "HSE06": 3.97, "r²SCAN+rVV10": 3.73, "rev-vdW-DF2": 3.76}, {"member": "Cr_Zr in ZrS₂", "note": "Its reservoir is a metal that HSE06 suits poorly. A carrier spreads over the cell, so this value depends on the cell's size. In r²SCAN+rVV10 it moves by +0.11 eV from Γ to the zone's boundary.", "HSE06": 4.11, "r²SCAN+rVV10": 3.93, "rev-vdW-DF2": 3.91}, {"member": "Cr_Hf in HfSe₂", "note": "Its reservoir is a metal that HSE06 suits poorly. A carrier spreads over the cell, so this value depends on the cell's size. In r²SCAN+rVV10 it moves by +0.25 eV from Γ to the zone's boundary.", "HSE06": 3.0, "r²SCAN+rVV10": 2.85, "rev-vdW-DF2": 2.87}, {"member": "Cr_Zr in ZrSe₂", "note": "Its reservoir is a metal that HSE06 suits poorly. A carrier spreads over the cell, so this value depends on the cell's size. In r²SCAN+rVV10 it moves by +0.23 eV from Γ to the zone's boundary.", "HSE06": 3.19, "r²SCAN+rVV10": 3.12, "rev-vdW-DF2": 3.1}, {"member": "Cr_Pt in PtSe₂", "note": "Its reservoir is a metal that HSE06 suits poorly. ", "HSE06": 0.14, "r²SCAN+rVV10": -0.16, "rev-vdW-DF2": 0.33}, {"member": "Cr_Pt in PtS₂", "note": "Its reservoir is a metal that HSE06 suits poorly.", "HSE06": 0.03, "r²SCAN+rVV10": -0.4, "rev-vdW-DF2": -0.01}, {"member": "Cr_Sn in SnS₂", "note": "Its reservoir is a metal that HSE06 suits poorly.", "HSE06": -0.02, "r²SCAN+rVV10": -0.01, "rev-vdW-DF2": 0.13}, {"member": "Cr_Sn in SnSe₂", "note": "Its reservoir is a metal that HSE06 suits poorly. In rev-vdW-DF2 a carrier spreads over the cell, unlike in HSE06.", "HSE06": -0.13, "r²SCAN+rVV10": -0.12, "rev-vdW-DF2": 0.19}, {"member": "Cr_Pd in PdSe₂", "note": "Its reservoir is a metal that HSE06 suits poorly.", "HSE06": -0.08, "r²SCAN+rVV10": -0.02, "rev-vdW-DF2": 0.66}, {"member": "Cr_Ga in GaSe", "note": "Its reservoir is a metal that HSE06 suits poorly.", "HSE06": 1.4, "r²SCAN+rVV10": 1.57, "rev-vdW-DF2": 1.92}, {"member": "Cr_Mo in MoSi₂N₄", "note": "Its reservoir is a metal that HSE06 suits poorly.", "HSE06": 1.95, "r²SCAN+rVV10": 1.06, "rev-vdW-DF2": 0.78}, {"member": "Cr_W in WSi₂N₄", "note": "Its reservoir is a metal that HSE06 suits poorly.", "HSE06": 1.83, "r²SCAN+rVV10": 0.97, "rev-vdW-DF2": 0.73}, {"member": "Cr_Mo in MoSSe", "note": "Its reservoir is a metal that HSE06 suits poorly.", "HSE06": 1.66, "r²SCAN+rVV10": 1.07, "rev-vdW-DF2": 0.75}, {"member": "Cr_W in WSSe", "note": "Its reservoir is a metal that HSE06 suits poorly.", "HSE06": 1.4, "r²SCAN+rVV10": 0.75, "rev-vdW-DF2": 0.46}, {"member": "Cr_W in WTe₂", "note": "Its reservoir is a metal that HSE06 suits poorly.", "HSE06": 0.41, "r²SCAN+rVV10": 0.05, "rev-vdW-DF2": 0.07}, {"member": "Cr_Zr in ZrNCl", "note": "Its reservoir is a metal that HSE06 suits poorly.", "HSE06": 4.93, "r²SCAN+rVV10": 4.7, "rev-vdW-DF2": 4.69}, {"member": "Cr_Ti in TiS₃", "note": "Its reservoir is a metal that HSE06 suits poorly.", "HSE06": 2.96, "r²SCAN+rVV10": 2.77, "rev-vdW-DF2": 2.81}], "agreement": {"margin": 0.1, "all methods": {"on_each_member's_sign": {"agree": 18, "disagree": 2, "too_close_to_tell": 4}, "on_each_pair's_order": {"agree": 216, "disagree": 25, "too_close_to_tell": 35}}, "r²SCAN+rVV10 against HSE06": {"on_each_member's_sign": {"agree": 19, "disagree": 1, "too_close_to_tell": 4}, "on_each_pair's_order": {"agree": 234, "disagree": 17, "too_close_to_tell": 25}, "mean_difference": -0.307, "mean_absolute_difference_as_percent_of_the_mean_size": 19.3, "mean_absolute_difference_in_changes_between_members_as_percent_of_their_mean_size": 22.2}, "rev-vdW-DF2 against HSE06": {"on_each_member's_sign": {"agree": 19, "disagree": 1, "too_close_to_tell": 4}, "on_each_pair's_order": {"agree": 219, "disagree": 24, "too_close_to_tell": 33}, "mean_difference": -0.279, "mean_absolute_difference_as_percent_of_the_mean_size": 28.2, "mean_absolute_difference_in_changes_between_members_as_percent_of_their_mean_size": 39.3}}}, {"quantity": "the (+1/0) level, in eV above the middle of each method's own gap", "methods_and_checks": ["Plane-wave DFT, of single defects or pairs in free-standing monolayers, in cells of 72 to 252 sites at Γ, with no spin–orbit coupling. Each charge's lowest shape and spin was searched for, and charged cells are corrected to a lone defect. HSE06, r²SCAN+rVV10 and rev-vdW-DF2 are relaxed on their own lattices. The screened hybrid, whose exact exchange follows the sheet's screening, is a single point on HSE06's structure. X_Y is X on a site of Y, v a vacancy, ad an adatom and i an interstitial. The levels missed their lab check, by about 15% of the gap against 12 that were measured on substrates, and ordered those no better than chance. HSE06's type of doping was right in 24 of 26 cases. No formation energy was checked against a measurement."], "members": [{"member": "Cr_Mo in MoS₂", "note": "HSE06's gap is 2.22 eV.", "HSE06": -1.25, "screened hybrid": -1.25, "r²SCAN+rVV10": -1.16}, {"member": "Cr_W in WS₂", "note": "HSE06's gap is 2.36 eV.", "HSE06": -1.36, "screened hybrid": -1.37, "r²SCAN+rVV10": -1.3}, {"member": "Cr_W in WSe₂", "note": "HSE06's gap is 2.08 eV.", "HSE06": -1.21, "screened hybrid": -1.2}, {"member": "Cr_Mo in MoSe₂", "note": "HSE06's gap is 1.98 eV.", "HSE06": -1.13, "screened hybrid": -1.11}, {"member": "Cr_Mo in MoTe₂", "note": "HSE06's gap is 1.57 eV.", "HSE06": -0.89, "screened hybrid": -0.83, "r²SCAN+rVV10": -0.77}, {"member": "Cr_B in h-BN", "note": "HSE06's gap is 5.67 eV.", "HSE06": -3.05, "screened hybrid": -3.03, "r²SCAN+rVV10": -2.88, "rev-vdW-DF2": -2.32}, {"member": "Cr_In in InSe", "note": "HSE06's gap is 2.27 eV. At the charge +1, r²SCAN+rVV10 has another shape or spin than HSE06, and rev-vdW-DF2 starts from that.", "HSE06": -0.71, "screened hybrid": -0.92, "r²SCAN+rVV10": -0.96, "rev-vdW-DF2": -0.48}, {"member": "Cr_Hf in HfS₂", "note": "HSE06's gap is 2.18 eV. A carrier spreads over the cell at one of the two charges, so this value depends on the cell's size. In r²SCAN+rVV10 it moves by +0.07 eV from Γ to the zone's boundary. At the charge +1 the carrier is lower when spread over the cell in r²SCAN+rVV10, where a higher state that holds it is counted. In HSE06 the charge 0 is never the lowest (negative U).", "HSE06": -0.81, "screened hybrid": -0.96, "r²SCAN+rVV10": -1.31, "rev-vdW-DF2": -1.29}, {"member": "Cr_Zr in ZrS₂", "note": "HSE06's gap is 2.05 eV. A carrier spreads over the cell at one of the two charges, so this value depends on the cell's size. In r²SCAN+rVV10 it moves by +0.04 eV from Γ to the zone's boundary. In HSE06 the charge 0 is never the lowest (negative U).", "HSE06": -0.35, "screened hybrid": -0.54, "r²SCAN+rVV10": -0.79, "rev-vdW-DF2": -0.85}, {"member": "Cr_Hf in HfSe₂", "note": "No such level was found in or near the gap."}, {"member": "Cr_Zr in ZrSe₂", "note": "No such level was found in or near the gap."}, {"member": "Cr_Pt in PtSe₂", "note": "HSE06's gap is 1.98 eV. ", "HSE06": -1.13, "screened hybrid": -1.04, "r²SCAN+rVV10": -0.99, "rev-vdW-DF2": -0.79}, {"member": "Cr_Pt in PtS₂", "note": "HSE06's gap is 2.69 eV.", "HSE06": -1.47, "screened hybrid": -1.31, "r²SCAN+rVV10": -1.19, "rev-vdW-DF2": -0.92}, {"member": "Cr_Sn in SnS₂", "note": "HSE06's gap is 2.52 eV. In HSE06 and the screened hybrid the perfect sheet's own level for trapped holes is deeper than this one or within 0.2 eV of it, so in this step the defect holds them little better, if at all. At the charge +1, r²SCAN+rVV10 has another shape or spin than HSE06, and rev-vdW-DF2 starts from that.", "HSE06": -1.31, "screened hybrid": -1.33, "r²SCAN+rVV10": -1.15, "rev-vdW-DF2": -0.76}, {"member": "Cr_Sn in SnSe₂", "note": "HSE06's gap is 1.52 eV. In rev-vdW-DF2 a carrier spreads over the cell, unlike in HSE06. In HSE06 the charge 0 is never the lowest (negative U).", "HSE06": 0.23, "screened hybrid": 0.08, "r²SCAN+rVV10": -0.2, "rev-vdW-DF2": -0.1}, {"member": "Cr_Pd in PdSe₂", "note": "No such level was found in or near the gap."}, {"member": "Cr_Ga in GaSe", "note": "HSE06's gap is 2.85 eV. At the charge +1, r²SCAN+rVV10 has another shape or spin than HSE06, and rev-vdW-DF2 starts from that.", "HSE06": -1.2, "screened hybrid": -1.41, "r²SCAN+rVV10": -1.29, "rev-vdW-DF2": -0.77}, {"member": "Cr_Mo in MoSi₂N₄", "note": "HSE06's gap is 2.28 eV.", "HSE06": -1.28, "screened hybrid": -1.29}, {"member": "Cr_W in WSi₂N₄", "note": "No such level was found in or near the gap."}, {"member": "Cr_Mo in MoSSe", "note": "HSE06's gap is 2.10 eV.", "HSE06": -1.14, "screened hybrid": -1.14, "r²SCAN+rVV10": -1.07}, {"member": "Cr_W in WSSe", "note": "HSE06's gap is 2.24 eV.", "HSE06": -1.26, "screened hybrid": -1.26, "r²SCAN+rVV10": -1.2}, {"member": "Cr_W in WTe₂", "note": "HSE06's gap is 1.53 eV.", "HSE06": -0.88, "screened hybrid": -0.84}, {"member": "Cr_Zr in ZrNCl", "note": "HSE06's gap is 2.89 eV.", "HSE06": -0.81, "screened hybrid": -0.85, "r²SCAN+rVV10": -0.6, "rev-vdW-DF2": -0.25}, {"member": "Cr_Ti in TiS₃", "note": "HSE06's gap is 1.09 eV. At the charge +1 the carrier is lower when spread over the cell in HSE06, where a higher state that holds it is counted.", "HSE06": -0.85, "screened hybrid": -0.74, "r²SCAN+rVV10": -0.55, "rev-vdW-DF2": -0.23}], "agreement": {"margin": 0.1, "all methods": {"on_each_member's_sign": {"agree": 19, "disagree": 1}, "on_each_pair's_order": {"agree": 121, "disagree": 14, "too_close_to_tell": 55}}, "screened hybrid against HSE06": {"on_each_member's_sign": {"agree": 19, "disagree": 0, "too_close_to_tell": 1}, "on_each_pair's_order": {"agree": 140, "disagree": 1, "too_close_to_tell": 49}, "mean_difference": -0.024, "mean_absolute_difference_as_percent_of_the_mean_size": 6.7, "mean_absolute_difference_in_changes_between_members_as_percent_of_their_mean_size": 20.2}, "r²SCAN+rVV10 against HSE06": {"on_each_member's_sign": {"agree": 15, "disagree": 1}, "on_each_pair's_order": {"agree": 79, "disagree": 12, "too_close_to_tell": 29}, "mean_difference": -0.00313, "mean_absolute_difference_as_percent_of_the_mean_size": 18.9, "mean_absolute_difference_in_changes_between_members_as_percent_of_their_mean_size": 42.4}, "rev-vdW-DF2 against HSE06": {"on_each_member's_sign": {"agree": 10, "disagree": 0, "too_close_to_tell": 1}, "on_each_pair's_order": {"agree": 35, "disagree": 8, "too_close_to_tell": 12}, "mean_difference": 0.245, "mean_absolute_difference_as_percent_of_the_mean_size": 44.6, "mean_absolute_difference_in_changes_between_members_as_percent_of_their_mean_size": 59.2}}}, {"quantity": "the (0/-1) level, in eV above the middle of each method's own gap", "methods_and_checks": ["Plane-wave DFT, of single defects or pairs in free-standing monolayers, in cells of 72 to 252 sites at Γ, with no spin–orbit coupling. Each charge's lowest shape and spin was searched for, and charged cells are corrected to a lone defect. HSE06, r²SCAN+rVV10 and rev-vdW-DF2 are relaxed on their own lattices. The screened hybrid, whose exact exchange follows the sheet's screening, is a single point on HSE06's structure. X_Y is X on a site of Y, v a vacancy, ad an adatom and i an interstitial. The levels missed their lab check, by about 15% of the gap against 12 that were measured on substrates, and ordered those no better than chance. HSE06's type of doping was right in 24 of 26 cases. No formation energy was checked against a measurement."], "members": [{"member": "Cr_Mo in MoS₂", "note": "HSE06's gap is 2.22 eV.", "HSE06": 0.67, "screened hybrid": 0.77, "r²SCAN+rVV10": 0.79, "rev-vdW-DF2": 0.99}, {"member": "Cr_W in WS₂", "note": "HSE06's gap is 2.36 eV.", "HSE06": 0.61, "screened hybrid": 0.7, "r²SCAN+rVV10": 0.78, "rev-vdW-DF2": 0.97}, {"member": "Cr_W in WSe₂", "note": "HSE06's gap is 2.08 eV.", "HSE06": 0.46, "screened hybrid": 0.53, "r²SCAN+rVV10": 0.57, "rev-vdW-DF2": 0.77}, {"member": "Cr_Mo in MoSe₂", "note": "HSE06's gap is 1.98 eV.", "HSE06": 0.51, "screened hybrid": 0.59, "r²SCAN+rVV10": 0.6, "rev-vdW-DF2": 0.8}, {"member": "Cr_Mo in MoTe₂", "note": "HSE06's gap is 1.57 eV.", "HSE06": 0.32, "screened hybrid": 0.42, "r²SCAN+rVV10": 0.41, "rev-vdW-DF2": 0.52}, {"member": "Cr_B in h-BN", "note": "HSE06's gap is 5.67 eV.", "HSE06": 2.0, "screened hybrid": 2.22, "r²SCAN+rVV10": 1.94, "rev-vdW-DF2": 2.05}, {"member": "Cr_In in InSe", "note": "HSE06's gap is 2.27 eV.", "HSE06": 0.3, "screened hybrid": 0.32, "r²SCAN+rVV10": 0.41, "rev-vdW-DF2": 0.64}, {"member": "Cr_Hf in HfS₂", "note": "HSE06's gap is 2.18 eV. A carrier spreads over the cell, so this is a shallow, band-like level whose depth is mostly set by the cell's size, above all in the screened hybrid. In r²SCAN+rVV10 it moves by -0.13 eV from Γ to the zone's boundary. In HSE06 the charge 0 is never the lowest (negative U).", "HSE06": -0.83, "screened hybrid": -0.86, "r²SCAN+rVV10": -0.59, "rev-vdW-DF2": -0.39}, {"member": "Cr_Zr in ZrS₂", "note": "HSE06's gap is 2.05 eV. A carrier spreads over the cell, so this is a shallow, band-like level whose depth is mostly set by the cell's size, above all in the screened hybrid. In r²SCAN+rVV10 it moves by -0.10 eV from Γ to the zone's boundary. In HSE06 the charge 0 is never the lowest (negative U).", "HSE06": -0.79, "screened hybrid": -0.8, "r²SCAN+rVV10": -0.57, "rev-vdW-DF2": -0.35}, {"member": "Cr_Hf in HfSe₂", "note": "HSE06's gap is 1.36 eV. A carrier spreads over the cell, so this is a shallow, band-like level whose depth is mostly set by the cell's size, above all in the screened hybrid. In r²SCAN+rVV10 it moves by -0.21 eV from Γ to the zone's boundary.", "HSE06": -0.46, "screened hybrid": -0.48, "r²SCAN+rVV10": -0.29, "rev-vdW-DF2": -0.1}, {"member": "Cr_Zr in ZrSe₂", "note": "HSE06's gap is 1.21 eV. A carrier spreads over the cell, so this is a shallow, band-like level whose depth is mostly set by the cell's size, above all in the screened hybrid. In r²SCAN+rVV10 it moves by -0.20 eV from Γ to the zone's boundary.", "HSE06": -0.41, "screened hybrid": -0.41, "r²SCAN+rVV10": -0.26, "rev-vdW-DF2": -0.07}, {"member": "Cr_Pt in PtSe₂", "note": "HSE06's gap is 1.98 eV. ", "HSE06": -0.36, "screened hybrid": -0.25, "r²SCAN+rVV10": -0.19, "rev-vdW-DF2": 0.0}, {"member": "Cr_Pt in PtS₂", "note": "HSE06's gap is 2.69 eV.", "HSE06": -0.53, "screened hybrid": -0.42, "r²SCAN+rVV10": -0.24, "rev-vdW-DF2": 0.03}, {"member": "Cr_Sn in SnS₂", "note": "HSE06's gap is 2.52 eV.", "HSE06": -0.53, "screened hybrid": -0.55, "r²SCAN+rVV10": -0.41, "rev-vdW-DF2": -0.06}, {"member": "Cr_Sn in SnSe₂", "note": "HSE06's gap is 1.52 eV. In rev-vdW-DF2 a carrier spreads over the cell, unlike in HSE06. In HSE06 the charge 0 is never the lowest (negative U).", "HSE06": -0.33, "screened hybrid": -0.35, "r²SCAN+rVV10": -0.18, "rev-vdW-DF2": -0.01}, {"member": "Cr_Pd in PdSe₂", "note": "HSE06's gap is 2.21 eV.", "HSE06": 1.33, "screened hybrid": 1.23, "r²SCAN+rVV10": 1.04, "rev-vdW-DF2": 0.85}, {"member": "Cr_Ga in GaSe", "note": "HSE06's gap is 2.85 eV.", "HSE06": 0.0, "screened hybrid": 0.02, "r²SCAN+rVV10": 0.09, "rev-vdW-DF2": 0.4}, {"member": "Cr_Mo in MoSi₂N₄", "note": "HSE06's gap is 2.28 eV.", "HSE06": 0.82, "screened hybrid": 0.92, "r²SCAN+rVV10": 0.97, "rev-vdW-DF2": 1.02}, {"member": "Cr_W in WSi₂N₄", "note": "HSE06's gap is 2.64 eV.", "HSE06": 0.71, "screened hybrid": 0.81, "r²SCAN+rVV10": 0.93, "rev-vdW-DF2": 1.03}, {"member": "Cr_Mo in MoSSe", "note": "HSE06's gap is 2.10 eV.", "HSE06": 0.61, "screened hybrid": 0.69, "r²SCAN+rVV10": 0.7, "rev-vdW-DF2": 0.89}, {"member": "Cr_W in WSSe", "note": "HSE06's gap is 2.24 eV.", "HSE06": 0.55, "screened hybrid": 0.62, "r²SCAN+rVV10": 0.68, "rev-vdW-DF2": 0.88}, {"member": "Cr_W in WTe₂", "note": "HSE06's gap is 1.53 eV.", "HSE06": 0.34, "screened hybrid": 0.39, "r²SCAN+rVV10": 0.39, "rev-vdW-DF2": 0.52}, {"member": "Cr_Zr in ZrNCl", "note": "HSE06's gap is 2.89 eV.", "HSE06": 0.51, "screened hybrid": 0.46, "r²SCAN+rVV10": 0.67, "rev-vdW-DF2": 0.87}, {"member": "Cr_Ti in TiS₃", "note": "HSE06's gap is 1.09 eV.", "HSE06": 0.17, "screened hybrid": 0.28, "r²SCAN+rVV10": 0.46}], "agreement": {"margin": 0.1, "all methods": {"on_each_member's_sign": {"agree": 17, "disagree": 0, "too_close_to_tell": 7}, "on_each_pair's_order": {"agree": 222, "disagree": 4, "too_close_to_tell": 50}}, "screened hybrid against HSE06": {"on_each_member's_sign": {"agree": 23, "disagree": 0, "too_close_to_tell": 1}, "on_each_pair's_order": {"agree": 241, "disagree": 0, "too_close_to_tell": 35}, "mean_difference": 0.0492, "mean_absolute_difference_as_percent_of_the_mean_size": 11.9, "mean_absolute_difference_in_changes_between_members_as_percent_of_their_mean_size": 10.4}, "r²SCAN+rVV10 against HSE06": {"on_each_member's_sign": {"agree": 23, "disagree": 0, "too_close_to_tell": 1}, "on_each_pair's_order": {"agree": 238, "disagree": 0, "too_close_to_tell": 38}, "mean_difference": 0.126, "mean_absolute_difference_as_percent_of_the_mean_size": 26.4, "mean_absolute_difference_in_changes_between_members_as_percent_of_their_mean_size": 14.9}, "rev-vdW-DF2 against HSE06": {"on_each_member's_sign": {"agree": 16, "disagree": 0, "too_close_to_tell": 7}, "on_each_pair's_order": {"agree": 204, "disagree": 4, "too_close_to_tell": 45}, "mean_difference": 0.293, "mean_absolute_difference_as_percent_of_the_mean_size": 55.2, "mean_absolute_difference_in_changes_between_members_as_percent_of_their_mean_size": 22.8}}}]}